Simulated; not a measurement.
{"formula": "HfNi2Cu", "space_group": "Pmmn", "property": "orbital make-up of the electronic states", "method": {"name": "r²SCAN, with Löwdin's projections of the states", "program": "our DFT code", "known_error": "In our tests on 61 crystals, our DFT code and VASP agreed within 0.05 eV on a centre and 1 point on a share nine times in ten, but another choice of orbitals often changes a share by 10 to 60% of itself, and typically moves a centre by 0.1 eV, or by 0.3 for an early metal's d and 0.7 for a metal's p."}, "notes": ["Our DFT code projects the states on free atoms' orbitals, made orthogonal by Löwdin's method, and our own script averages over energy, so counts and shares are approximate.", "A shell's centre is the mean energy of the middle 80% of its filled states, over all its element's atoms, and its marks are the means around their 10% and 90% points. Its count includes its share of the bonds, so a formally empty shell has one too.", "Energies are from the Fermi level, and states are counted down to −12 eV, or −17 for Hf 5d. A shell may have gaps between its marks, so its centre is a mean and needn't be a level. Weight in a distant band can pull a mark far out, and the centre too.", "Densities of states are of both spins, and are converged to about 5%, except beside narrow peaks and in dips. Those at the Fermi level are averaged over about 0.1 eV, so beside a steep edge they take in its tail.", "The rest of the states lies in shells that aren't named, such as most elements' outer s, or in no orbital, as between the atoms. Most metals' empty p shells aren't projected on, so their neighbours' counts and shares take in part of that weight.", "These states are calculated without spin–orbit coupling, which would split Hf 5d."], "values": {"filled_shells": {"Hf 5d": {"electrons_per_atom": 3.3, "centre_eV": -2.91, "lower_mark_eV": -5.1, "upper_mark_eV": -0.6}, "Ni 3d": {"electrons_per_atom": 8.9, "centre_eV": -1.96, "lower_mark_eV": -3.7, "upper_mark_eV": -0.9}, "Cu 3d": {"electrons_per_atom": 9.7, "centre_eV": -3.48, "lower_mark_eV": -4.4, "upper_mark_eV": -1.9}}, "states_at_the_fermi_level_per_eV_per_atom": 0.47, "mean_states_per_eV_per_atom_in_ranges_from_the_fermi_level": {"−1.5 to 0 eV": 1.31, "−0.3 to 0 eV": 0.51, "0 to 0.3 eV": 0.4, "0 to 1.5 eV": 0.48}, "shares_at_the_fermi_level_percent": {"Ni 3d": 37, "Hf 5d": 32, "Cu 3d": 7, "the rest": 24}, "states_at_the_fermi_level_per_eV_per_atom_of_its_element": {"Hf 5d": 0.6, "Ni 3d": 0.35, "Cu 3d": 0.12}}, "structure": {"origin_choice": 2, "cell": {"a": 4.286, "b": 5.302, "c": 4.591}, "sites": [["Hf", "2a", 0.25, 0.25, 0.1607], ["Ni", "4e", 0.25, 0.0041, 0.6654], ["Cu", "2b", 0.25, 0.75, 0.2103]], "relaxed_in": "r²SCAN", "starting_structure": "a calculated one from the Alexandria database"}, "ground_state": {"method": "r²SCAN", "program": "our DFT code", "energy_above_hull_meV_per_atom": 47, "magnetic_order": "none"}, "notes_on_the_results": {"notes": ["Within 1.5 eV of the Fermi level the density of states, per eV and atom and averaged over about 0.1 eV, is highest (2.65) at −1.30 eV. It stays above half of that from −2.68 to −0.83 eV, which reaches beyond those 1.5 eV. Within 1.5 eV of the Fermi level it is lowest (0.35) at +0.30 eV."]}, "run_times": {"this_property": ["Our DFT code, r²SCAN single point with density of states (8 atoms, 448 k-points, 2,730-point k-mesh for the density of states): 28 s on 16 vCPUs (AMD EPYC)."]}}